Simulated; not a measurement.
{"formula": "Cu2HgSiTeS3", "space_group": "Cm", "property": "Pockels effect", "method": {"name": "r²SCAN perturbation theory for χ⁽²⁾, the Raman tensors, the Born charges and the vibrations at Γ, in a clamped cell at 0 K and at low optical frequency", "program": "The DFT code, with our own scripts for combining those by Veithen, Gonze and Ghosez's formula", "known_error": "The error of these figures isn't known, since our tests against measurement counted no such run."}, "notes": ["Copper's filled 3d levels lie too high in r²SCAN, which often makes the gap far too narrow, so the electrons' response may be several times too large.", "The values leave out spin–orbit coupling.", "The remaining notes are on the crystal's structure and ground state.", "r²SCAN puts Cu's and Ag's filled d levels too high, so such a compound's gap is typically 0.6 to 1.1 eV too narrow, and can close."], "caution": "Some of these results are doubtful; see the notes after them.", "structure": {"cell": {"a": 8.026, "b": 7.975, "c": 6.559, "beta": 125.86}, "sites": [["Cu", "4b", 0, 0.2242, 0], ["Hg", "2a", 0.4974, 0, 0.4831], ["Si", "2a", 0.9566, 0, 0.454], ["Te", "2a", 0.341, 0, 0.7563], ["S", "2a", 0.8876, 0, 0.7272], ["S", "4b", 0.348, 0.2834, 0.2122]], "relaxed_in": "r²SCAN", "starting_structure": "a calculated one from the Open Quantum Materials Database"}, "values": {"largest_r_pm_per_V": null, "largest_n3r_pm_per_V": null, "largest_n3r_over_the_permittivity_along_the_field_pm_per_V": null}, "ground_state": {"method": "r²SCAN", "program": "dft", "energy_above_hull_meV_per_atom": 91, "magnetic_order": "none"}, "notes_on_the_results": {"notes": ["This run failed a check, so its figures are only in these notes, as calculated, and aren't given as values. In r²SCAN the least direct gap is only 0.56 eV, under our limit of 0.7 eV, below which a response of third order depends strongly on the gap, and may not be converged.", "The electrons' response keeps r²SCAN's own gap, which is about 0.5 eV on its k-mesh, though a mesh can miss the band edges. The cell is clamped, as above its acoustic resonances, so the part that a piezoelectric strain adds is left out.", "r in pm/V, with its electrons' and its ions' parts in brackets, and x along a, y along b and z normal to both: r₅₁ = −6.87 (−5.75, −1.11), r₄₂ = +6.30 (−0.63, +6.94), r₁₁ = −6.11 (−5.13, −0.98), r₁₃ = −4.34 (−4.93, +0.59), r₂₃ = +2.57 (−0.62, +3.19), r₅₃ = −1.10 (−0.86, −0.24), and the other independent entries are smaller.", "The largest coefficient for any polarisation of the light and direction of the field is 11.6 pm/V, for light polarised at θ = 58° from z and φ = 0° from x, and a field at θ = 70° from z and φ = 0° from x. The clamped permittivity along that field is 14.5.", "Of that coefficient, taken as positive, the electrons give +10.2 pm/V and the ions +1.32. The ions' largest parts come from the vibrations at 145 cm⁻¹ (+0.98 pm/V, with its kinetic energy 47% on Te, 25% on Hg and 18% on Cu), 239 cm⁻¹ (+0.89 pm/V, with 73% on S, 14% on Te and 10% on Cu) and 46 cm⁻¹ (+0.88 pm/V, with 46% on Hg, 29% on Cu and 14% on Te).", "The electrons' refractive index n at low frequency is 2.980 for light polarised at θ = 9° from z and φ = 180° from x; 3.010 along b; 3.271 at θ = 81° from z and φ = 0° from x (x lies along a, and z is normal to a and b). A field E changes the refractive index n by −n³rE/2.", "The product n³r reaches 388 pm/V, for about the same light and field as r.", "The ratio of n³r to the clamped permittivity along the field reaches 27.1 pm/V, for light polarised at θ = 63° from z and φ = 0° from x, and a field at θ = 58° from z and φ = 0° from x. There n is 3.239, the clamped permittivity is 14.1, and r is 11.2 pm/V, of which the electrons give +10.2 pm/V and the ions +1.04. The ions' largest parts come from the vibrations at 46 cm⁻¹ (+1.02 pm/V, with its kinetic energy 46% on Hg, 29% on Cu and 14% on Te) and 262 cm⁻¹ (−0.86 pm/V, with 94% on S)."]}, "run_times": {"this_property": ["r²SCAN DFPT Raman tensors and χ⁽²⁾ with their ground state (8 atoms, 4×4×4 k-mesh, 448-point k-mesh for the density and further k-points of its own for the field's response): 25 min on 16 vCPUs (Intel Xeon).", "r²SCAN DFPT Γ-point phonons, permittivity and Born charges with their ground state (8 atoms, 245 k-points, further k-points of its own for the field's response): 90 s on 16 vCPUs (AMD EPYC).", "Together these used 7.0 vCPU-hours."]}}